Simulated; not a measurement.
{"formula": "DyCuSb2", "space_group": "P4/nmm", "property": "optical response and colour of a metal", "method": {"name": "r²SCAN", "program": "our DFT code", "known_error": "In our tests on 21 metals, its reflectance near 633 nm missed the measured one by 4 percentage points in the median, but by 19 to 28 in copper, TiN and AuAl₂, and in an earlier test by 38 in VN."}, "notes": ["The spectrum is that of independent particles, without local fields or spin–orbit coupling. The free electrons' damping isn't calculated, but taken as 0.1 eV. The transitions between bands are smeared by 0.1 eV, and their lifetimes, which would smooth peaks and dips, are left out.", "A reflectance is a flat surface's at normal incidence, and the colour is that of its mirror reflection in daylight. They and ε are means over polarisations. The film is free-standing and has that mean ε, and the sunlight is AM1.5G. The sphere is far smaller than the wavelength, and a value for a range is a mean over photon energy. The dip is the lowest clear local minimum from 390 to 750 nm, and its place is only rough.", "r²SCAN puts the filled d bands of Cu too high, so any transitions from them begin too low, in a true metal by some tenths of an eV. The 4f electrons of Dy are held in the core, so every transition from or to them is missing.", "The lowest plasmon is taken as the first energy at which ε₁ rises through zero with an ε₂ under 2, or under 5 if that zero is sharp. The strongest peak of energy loss can lie far higher. Over 8 eV ε₁ often grazes zero, so the plasmon can be many eV wide, and another zero could have counted. Its energy hasn't been tested against measurement.", "The remaining notes are on the crystal's structure and ground state.", "Dy is calculated as trivalent, with its 4f electrons held in the core, so their moment and levels are left out. Its PAW file is pslibrary's, regenerated with an added f projector that was set by agreement with VASP.", "The ground state's values with spin–orbit coupling are our DFT code's without it, plus the changes that VASP finds in r²SCAN, since our DFT code can't add it with our PAW files that hold 4f electrons in the core."], "values": {"unscreened_plasma_energy_of_free_electrons_eV": 5.04, "least_unscreened_plasma_energy_over_polarisations_eV": 2.26, "polarisation_of_plasmon_and_onset": "across c", "lowest_plasmon_eV": 15.37, "interband_onset_eV": null, "reflectance_percent": {"450 nm": 47, "550 nm": 48, "633 nm": 49, "650 nm": 49}, "permittivity_at_633_nm": {"ε1": 5.1, "ε2": 17}, "dip_in_reflectance": {"wavelength_nm": 470, "reflectance_percent": 46}, "interband_ε2": {"0.5 eV": 21, "0.75 eV": 19, "1 eV": 17, "1.25 eV": 15, "1.5 eV": 16, "2 eV": 16, "3 eV": 19, "5 eV": 8.7}, "colour_CIELAB": {"L*": 75, "a*": 1, "b*": 1, "C*": 1}, "sunlight_absorbed_by_an_opaque_piece_percent": 45, "daylight_through_a_10_nm_film_percent": 26, "width_of_hyperbolic_range_eV": 0.0, "absorption_of_a_small_sphere_in_water_um2_per_um3": {"400 to 700 nm": 13, "700 to 1350 nm": 6.0}, "mean_interband_ε2_from_800_to_2500_nm": 17}, "structure": {"origin_choice": 2, "cell": {"a": 4.251, "c": 10.029}, "sites": [["Dy", "2c", 0.25, 0.25, 0.2518], ["Cu", "2a", 0.75, 0.25, 0], ["Sb", "2b", 0.75, 0.25, 0.5], ["Sb", "2c", 0.25, 0.25, 0.8415]], "relaxed_in": "r²SCAN", "starting_structure": "a calculated one from the Materials Project"}, "ground_state": {"method": "r²SCAN", "program": "our DFT code", "energy_above_hull_meV_per_atom": 0, "magnetic_order_without_4f_moments": "none"}, "notes_on_the_results": {"notes": ["The free electrons' plasma energy is 5.04 eV (6.0 across c and 2.3 along c). The plasmon is given for light polarised across c, where the crystal conducts best. That polarisation's ε₁ first rises through zero at 1.96 eV, but with an ε₂ of 16 that is too damped to count as a plasmon. The lowest zero that is sharp, or has little loss, is the plasmon at 15.37 eV.", "Up to 8 eV, the mean ε₂ of the transitions between bands has a local peak of 19 at 3.0 eV. For light polarised across c, the ε₂ of the transitions between bands is already over 1 at 0.3 eV, the lowest energy that is looked at, so no onset is given. A clear window, in which it stays under 1 just above the plasmon, is looked for only where the plasmon lies under 5 eV.", "At 633 nm, depending on the polarisation, it reflects 50% across c and 47% along c, a contrast of 4 points by the unrounded values.", "The absorption of a small sphere of it in water has no strong, clear peak between 0.5 and 5 eV, but rises to 60 μm² per μm³ by 5 eV. The sphere's plasmon needs ε₁ near −3.5 and a small ε₂.", "From 0.44 eV to 1.95 eV, ε₁ is negative for one polarisation and positive for another, and that is the widest of several such stretches. But to count as hyperbolic it has to be larger in size than ε₂ in both, and no such range is 0.05 eV wide. Within that stretch it comes nearest at 0.88 eV, where ε is −33 + 27i across c and 14 + 14i along c."]}, "run_times": {"this_property": ["Our DFT code, r²SCAN single point with independent-particle optics (8 atoms, 294 k-points, 62 empty bands): 17 min on 4 vCPUs (AMD EPYC)."]}}